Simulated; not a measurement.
{"formula": "CuSe", "space_group": "P6_3/mmc", "property": "the band gap in LAK, TASK, mTASK or HLE17, semilocal stand-ins for a hybrid", "method": {"name": "a meta-GGA made for gaps, starting from the crystal as relaxed in r²SCAN", "program": "VASP 6.6.1", "settings": {"functional": "TASK"}, "run_in": "TASK", "in_general": "Each meta-GGA is self-consistent on the ground state's structure and magnetic order, without spin–orbit coupling. Against measured gaps, our mean signed errors for s–p semiconductors and for insulators over 4.5 eV were: TASK +0.1 and −0.5 eV, mTASK +0.4 and +0.5, LAK −0.2 and −2.4, HLE17 −0.3 and −1.7, and r²SCAN −0.6 and −2.5. All were low for oxides with empty d shells, and TASK averaged −0.7 in oxides and fluorides. VASP gives the levels, and our own scripts find the band edges. Any check in GPAW calls Libxc through a wrapper of our own for LAK and HLE17, and makes some of its PAW files afresh."}, "values": {"band_gap_in_TASK_in_eV": 0, "excess_of_the_least_direct_gap_over_the_band_gap_in_TASK_in_eV": null}, "structure": {"cell": {"a": 3.985, "c": 17.352}, "sites": [["Cu", "2c", "1/3", "2/3", 0.25], ["Cu", "4f", "1/3", "2/3", 0.6078], ["Se", "2d", "1/3", "2/3", 0.75], ["Se", "4e", 0, 0, 0.0693]], "relaxed_in": "r²SCAN", "starting_structure": "a calculated one from the Materials Project"}, "notes_on_the_results": {"notes": ["Band gap in TASK, by VASP, on the structure that r²SCAN gave: none, so it is a metal. It was run without spin, as the ground state has no moments, so a gap that needs moments, as a Mott insulator's does, would be missed.", "Band gap in r²SCAN itself, by our DFT code in the ground state: none, so it is a metal."]}, "run_times": {"this_calculation": ["VASP, TASK ground state and band-edge search (12 atoms, 128 k-points): 6.6 min on 16 vCPUs (AMD EPYC)."]}}